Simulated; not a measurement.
{"film": "amorphous In–Ga–Zn oxide (In:Ga:Zn = 1:4:1)", "defect": "one added H", "series": "Added H atoms in amorphous In–Ga–Zn oxide (In:Ga:Zn = 1:4:1), from site to site", "method": "Plane-wave PAW DFT in our DFT code, at the one k-point (¼, ¼, ¼) and at the film's own fixed lattice. r²SCAN found the structures, with the middle of a smooth cutoff at 330 eV in the searches and then at 540 eV. HSE06, DD-PBE0 and HISS are single points at those structures, at 510 eV. DD-PBE0 has 1/ε∞ = 0.294 of exact exchange, by the film's calculated ε∞, and HISS is a double range-separated hybrid. An even number of electrons was relaxed without spin, and then tested for a lower magnetic state in r²SCAN, but in the hybrids only at saddles with a narrow gap. \"HSE06, relaxed\" is no single point, but has each structure converged again in HSE06. At each charge DFT relaxed starting structures about the site, and for a full shell that stayed there a learned potential proposed more. The lowest form at the site was taken, which needn't be the lowest in the cell. Where hops were searched, it then settled, step by step, into any lower minimum that it reaches with its electrons kept, either over less than 0.2 eV or, if that minimum is no hop away, by a way no higher than its lowest hop. Values are for the settled form unless they say otherwise. H was searched throughout one sphere, of radius 3.5 Å about an O, so its forms lie at different places. At +1 it's a hydroxyl. At −1 it was searched as H⁻ on metal, and separately as a hydroxyl beside two electrons that metals trap within 4.2 Å of the H, and a level takes the lower of those in each method unless it says otherwise. That second search mostly began by drawing two metals together as the O between them made way. It had no learned potential, hops or settling, so how fast its form arises is unknown, and charge 0 wasn't started from it. A hop moves an O or H by over 1.5 Å to another site, or changes what an H is bonded to. It keeps any trapped electrons at every minimum and saddle on its way, and in r²SCAN has a barrier back of at least 0.15 eV. Its barrier is r²SCAN's highest saddle over the start, with no zero-point energy or correction for images. Where it has several, those within 0.1 eV of that one were tested too, and some lower ones, as where its prefactor is large. Its rate adds the waiting time over any of them that lengthens the wait by a quarter or more in some method. An untested one may still be the slowest. A rate is along that one way, and counts no time in any minimum but the start. A hop's end may fall further. A single hop may be undone, so these aren't the activation energies of diffusion. Climbing-image nudged elastic bands (NEBs) ran towards the likeliest neighbouring minima. A saddle was sought at each hump, and any that converged was relaxed down both sides, until saddles, or NEBs with no hump, joined the two ends, or a few rounds had run. The lowest hops found are given, with each sort of end in turn. Rates are from harmonic transition-state theory with quantum modes and no thermal expansion, times Skodje and Truhlar's tunnelling factor for a parabolic barrier. A prefactor is one saddle's rate divided by exp(−barrier/kT), so it includes the zero-point energy, which the barrier leaves out. Every method's rate has r²SCAN's prefactor, in which any other mode within 15 cm⁻¹ of zero counts as 15. The modes are the whole cell's, at the lower cutoff. Structures and charges are r²SCAN's. In, Ga and Zn count as bonded to O within 2.65, 2.35 and 2.5 Å, and to H within 2.45, 2.2 and 2.25. A bond to O is broken or made if it passes that by 0.15 Å on both sides. Coordinates are in Å from the O, the vacant site, the H or the middle of two H.", "film's_making": "The film is modelled by 8 cubic, periodic and stoichiometric cells of 174 atoms, with no surface and no hydrogen of their own. A learned potential cooled each from a melt, at 10 K/ps from 1,900 to 700 K, at no pressure. r²SCAN relaxed the cells to zero pressure, though a cube keeps a shear stress of about 1 GPa, and aged them: it put a vacancy (neutral, and +2) or a proton at each O, or a hydride beside each metal atom, relaxed, undid that and relaxed again, and kept any form that was over 0.04 eV lower with no O–O or metal–metal bond. A wider search can still find lower ones. A sputtered or ALD film isn't made so, and its structure may differ.", "known_errors": "At 34 sites r²SCAN's search was repeated with twice the effort and another seed. Of their 50 lowest barriers, 37 stayed within 0.05 eV. The rest moved by a median of 24%, and three several-fold, mostly as the defect began in another form. At the full cutoff and with opposite finite differences, 12 hops' r²SCAN prefactors moved by 0.08 of a decade (root mean square; 20%), but the harmonic approximation itself wasn't tested. Converged again in cells eight times as large, in r²SCAN at the lower cutoff, 61 barriers moved by 0.10 eV (root mean square; 12% of their mean), and most where the defect rearranges the film widely. Nine more had saddles whose filled level lay over r²SCAN's conduction edge or within 0.3 eV of it, and at least four of those ionised. Even with their electrons kept at the defect, the nine fell by 25% on average (17% in HSE06 at those structures), and two by over 75%. At the same structures, 31 r²SCAN barriers differed in VASP by 0.05 eV (root mean square; 6%). Against the RPA at the same structures, 36 barriers of defects with H were on average 12% lower in r²SCAN, and 7 to 8% in HSE06 and DD-PBE0, while HISS's scattered by 12%. For 24 of bare vacancies, the root mean square difference was 5% in HSE06 and DD-PBE0, 10% in r²SCAN and 14% in HISS. ", "lab_check": "We found no measurement of single hops in a film, or of H⁻'s, so only H⁺'s long-range diffusion was tested. For H⁺ in crystalline In₂O₃, HSE06's diffusivity at 450 °C was 6 times the measured one, within our bar of 30 times, but its activation energy was 44% (0.21 eV) too high, which misses our bar of 25%. In amorphous InGaZnO₄, HSE06's diffusivity (a geometric mean of eight cells) was off from four measured ones by a factor of 12 (from the logarithms' root mean square), within the bar of 30, being about 12 times too low at 100 °C and 19 times too high at 400. Its activation energy was 54% (0.44 eV) over the slope through those four, which misses the bar of 25%, and the other methods' were 46 to 68% over. The search was widened after the first comparison, in which HSE06 had a factor of 14 and 61%. The four are from one study, by way of a later paper's figure, of films rich in H whose ratio we took to be 1:1:1, and don't lie on one line: deuterium's slope up to 200 °C is 0.89 eV, and H's from 300 °C is 1.29. In crystalline ZnO, where we set no bar as measured slopes disagree, HSE06's diffusivity at 300 °C was about 85 times two measured ones, which traps may lower. Models of films' anneals and transistors' drift that were built on like calculations have missed their tests against measurements.", "cell": {"atoms": "In12 Ga48 Zn12 O102", "side_Å": 12.87, "film's_density_g/cm³": 5.53}, "site": "cell 4, site 149, an O that was chosen at random, apart from its cell's others", "charges": [{"charge": "+1", "start": {"hydrogen_is": "a hydroxyl", "hydrogen": [{"nearest_O_Å": 0.969, "next_O_Å": 1.97, "between_those_O_Å": 2.74, "nearest_O's_metals": "Ga at 1.94 Å (5 O), Ga at 1.95 Å (5 O)", "Bader_charge_e": 0.62}]}, "search": "33 relaxations at neighbouring places, 28 NEBs and 35 saddles", "hops": [{"hop": "the proton moves to another O", "saddles_on_the_way": 3, "H_moves_Å": [3.19], "film's_change": {"furthest_move": "Ga by 0.94 Å", "move_over_0.5_Å": "1 Ga and 1 O", "bonds_broken": "1 Ga–O", "bonds_made": "1 Ga–O"}, "saddle": {"its_unstable_mode_moves_most": "H", "hydrogen": [{"nearest_O_Å": 1.23, "next_O_Å": 1.24, "between_those_O_Å": 2.45, "nearest_O's_metals": "Ga at 1.88 Å (4 O), Ga at 2.02 Å (5 O), In at 2.48 Å (6 O)", "Bader_charge_e": 0.6}], "atoms_within_3.5_Å_of_the_moving_H_xyz": "H 0.00 0.00 0.00; O 0.74 -0.69 -0.69; O -0.71 0.49 0.89; Ga 0.45 -2.06 0.56; O 0.06 1.70 -1.42; Ga 0.63 0.46 2.24; Ga 0.38 0.21 -2.47; Ga -1.51 2.02 -0.41; Ga -2.38 -0.50 0.97; O 1.66 -1.09 1.72; O 1.70 1.63 1.32; O -1.19 -2.01 1.42; In 2.89 0.12 0.24; O -2.78 0.69 -0.48; Ga 1.27 2.87 -0.32; O -1.07 -0.94 -2.87; O -0.45 3.35 0.44", "imaginary_wavenumber_cm⁻¹": 906}, "end": {"hydrogen_is": "a hydroxyl", "hydrogen": [{"nearest_O_Å": 0.989, "next_O_Å": 1.9, "between_those_O_Å": 2.81, "nearest_O's_metals": "Ga at 1.90 Å (4 O), Ga at 2.17 Å (5 O), In at 2.54 Å (6 O)", "Bader_charge_e": 0.6}]}, "end_over_the_start_eV": {"r²SCAN": 0.47, "HSE06": 0.44, "DD-PBE0": 0.43, "HISS": 0.42, "HSE06, relaxed": 0.43}, "barrier_eV": {"r²SCAN": 0.68, "HSE06": 0.68, "DD-PBE0": 0.7, "HISS": 0.75, "HSE06, relaxed": 0.68}, "barrier's_range_across_methods": {"eV": 0.07, "percent_of_their_mean": 10}, "zero-point_change_eV": -0.1, "other_saddles_that_slow_it": [{"over_r²SCAN's_highest_eV": {"r²SCAN": -0.11, "HSE06": -0.11, "DD-PBE0": -0.13, "HISS": -0.2}, "imaginary_wavenumber_cm⁻¹": 294, "zero-point_change_eV": 0.0, "prefactor_THz": {"100 °C": 17.0, "250 °C": 19.0, "400 °C": 20.0}}], "rates": {"100 °C": {"prefactor_THz": 150.0, "log10_of_the_rate_per_second": {"r²SCAN": 4.9, "HSE06": 4.9, "DD-PBE0": 4.7, "HISS": 4.1, "HSE06, relaxed": 4.9}, "range_in_decades": 0.8, "H's_rate_over_D's": 3.5}, "250 °C": {"prefactor_THz": 51.0, "log10_of_the_rate_per_second": {"r²SCAN": 7.1, "HSE06": 7.0, "DD-PBE0": 6.9, "HISS": 6.5, "HSE06, relaxed": 7.1}, "range_in_decades": 0.6, "H's_rate_over_D's": 2.5}, "400 °C": {"prefactor_THz": 29.0, "log10_of_the_rate_per_second": {"r²SCAN": 8.3, "HSE06": 8.3, "DD-PBE0": 8.2, "HISS": 7.9, "HSE06, relaxed": 8.3}, "range_in_decades": 0.5, "H's_rate_over_D's": 2.1}}, "notes": ["Its rates, and H's over D's (in r²SCAN), count the other saddle given too, while the barrier and the prefactor beside them are those of r²SCAN's highest alone. A height over it is from single points at both saddles, as the search left them, with spin tested only at a narrow gap. Relaxed HSE06 takes HSE06's."]}, {"hop": "the proton moves to another O", "saddles_on_the_way": 2, "H_moves_Å": [1.31], "film's_change": {"furthest_move": "Ga by 1.00 Å", "move_over_0.5_Å": "1 Ga", "bonds_broken": "1 Ga–O", "bonds_made": "1 Ga–O"}, "saddle": {"its_unstable_mode_moves_most": "H", "hydrogen": [{"nearest_O_Å": 1.206, "next_O_Å": 1.3, "between_those_O_Å": 2.36, "nearest_O's_metals": "Ga at 1.87 Å (4 O), Ga at 2.06 Å (6 O), Ga at 2.08 Å (5 O)", "Bader_charge_e": 0.61}], "atoms_within_3.5_Å_of_the_moving_H_xyz": "H 0.00 0.00 0.00; O 0.75 -0.14 0.93; O -0.01 -0.15 -1.30; Ga 1.77 -0.56 -0.58; O -2.35 -0.89 -0.19; Ga -1.41 -1.45 -1.76; O -0.75 2.04 1.64; Ga 1.05 1.60 2.02; Ga 0.74 -1.54 2.44; O 2.73 0.65 -1.51; Ga -0.42 1.03 -3.02; O -0.16 -2.89 -1.42; Ga -3.16 0.80 0.02; O -0.77 -0.41 3.24; O -0.74 -2.70 1.86; O 0.64 2.44 -2.30; Ga -2.39 -2.14 1.15; O -2.48 2.41 -0.50", "imaginary_wavenumber_cm⁻¹": 1260}, "end": {"hydrogen_is": "a hydroxyl", "hydrogen": [{"nearest_O_Å": 0.976, "next_O_Å": 2.3, "between_those_O_Å": 2.7, "nearest_O's_metals": "Ga at 1.89 Å (4 O), Ga at 2.07 Å (6 O), Ga at 2.23 Å (5 O)", "Bader_charge_e": 0.61}]}, "end_over_the_start_eV": {"r²SCAN": 0.27, "HSE06": 0.3, "DD-PBE0": 0.31, "HISS": 0.35, "HSE06, relaxed": 0.3}, "barrier_eV": {"r²SCAN": 0.81, "HSE06": 0.89, "DD-PBE0": 0.94, "HISS": 1.07, "HSE06, relaxed": 0.89}, "barrier's_range_across_methods": {"eV": 0.26, "percent_of_their_mean": 28}, "zero-point_change_eV": -0.14, "rates": {"100 °C": {"prefactor_THz": 1400.0, "log10_of_the_rate_per_second": {"r²SCAN": 4.2, "HSE06": 3.1, "DD-PBE0": 2.4, "HISS": 0.6, "HSE06, relaxed": 3.2}, "range_in_decades": 3.5, "H's_rate_over_D's": 6.7}, "250 °C": {"prefactor_THz": 250.0, "log10_of_the_rate_per_second": {"r²SCAN": 6.6, "HSE06": 5.8, "DD-PBE0": 5.3, "HISS": 4.0, "HSE06, relaxed": 5.8}, "range_in_decades": 2.5, "H's_rate_over_D's": 3.4}, "400 °C": {"prefactor_THz": 110.0, "log10_of_the_rate_per_second": {"r²SCAN": 8.0, "HSE06": 7.4, "DD-PBE0": 7.0, "HISS": 6.0, "HSE06, relaxed": 7.4}, "range_in_decades": 2.0, "H's_rate_over_D's": 2.6}}}, {"hop": "the proton moves to another O", "saddles_on_the_way": 1, "H_moves_Å": [2.19], "film's_change": {"furthest_move": "Ga by 0.97 Å", "move_over_0.5_Å": "1 Ga", "bonds_broken": "1 Ga–O", "bonds_made": "1 Ga–O"}, "saddle": {"its_unstable_mode_moves_most": "Ga", "hydrogen": [{"nearest_O_Å": 0.987, "next_O_Å": 1.81, "between_those_O_Å": 2.56, "nearest_O's_metals": "Ga at 1.91 Å (4 O), Zn at 2.00 Å (5 O), In at 2.42 Å (6 O)", "Bader_charge_e": 0.62}], "atoms_within_3.5_Å_of_the_moving_H_xyz": "H 0.00 0.00 0.00; O 0.93 -0.20 0.25; O -1.42 -1.11 -0.21; O -0.95 1.63 -0.90; Ga 0.30 -1.63 1.36; Ga 0.63 1.33 -1.91; Zn 1.77 1.38 1.15; Ga -2.01 0.13 -1.61; O -0.52 -0.06 -2.76; O -0.85 -1.00 2.58; O 1.70 2.34 -0.70; In 2.16 -1.68 -1.22; O 1.11 -2.93 0.32; O 2.17 0.19 -2.28; O 0.47 1.83 2.53", "imaginary_wavenumber_cm⁻¹": 135}, "end": {"hydrogen_is": "a hydroxyl", "hydrogen": [{"nearest_O_Å": 0.99, "next_O_Å": 1.74, "between_those_O_Å": 2.63, "nearest_O's_metals": "Ga at 1.88 Å (4 O), Zn at 1.99 Å (5 O)", "Bader_charge_e": 0.61}]}, "end_over_the_start_eV": {"r²SCAN": 0.61, "HSE06": 0.59, "DD-PBE0": 0.59, "HISS": 0.58, "HSE06, relaxed": 0.59}, "barrier_eV": {"r²SCAN": 1.15, "HSE06": 1.17, "DD-PBE0": 1.19, "HISS": 1.24, "HSE06, relaxed": 1.17}, "barrier's_range_across_methods": {"eV": 0.09, "percent_of_their_mean": 7}, "zero-point_change_eV": -0.02, "rates": {"100 °C": {"prefactor_THz": 21.0, "log10_of_the_rate_per_second": {"r²SCAN": -2.2, "HSE06": -2.5, "DD-PBE0": -2.7, "HISS": -3.4, "HSE06, relaxed": -2.5}, "range_in_decades": 1.2, "H's_rate_over_D's": 1.1}, "250 °C": {"prefactor_THz": 19.0, "log10_of_the_rate_per_second": {"r²SCAN": 2.2, "HSE06": 2.0, "DD-PBE0": 1.8, "HISS": 1.4, "HSE06, relaxed": 2.0}, "range_in_decades": 0.8, "H's_rate_over_D's": 1.1}, "400 °C": {"prefactor_THz": 18.0, "log10_of_the_rate_per_second": {"r²SCAN": 4.7, "HSE06": 4.5, "DD-PBE0": 4.4, "HISS": 4.0, "HSE06, relaxed": 4.5}, "range_in_decades": 0.7, "H's_rate_over_D's": 1.1}}}]}, {"charge": "−1", "start": {"hydrogen_is": "H on metal", "hydrogen": [{"nearest_O_Å": 2.253, "its_metals": "Ga at 1.57 Å (3 O), Ga at 1.81 Å (4 O)", "Bader_charge_e": -0.45}]}, "search": "22 relaxations at neighbouring places, 14 NEBs and 21 saddles", "hops": [{"hop": "from H on metal to a hydroxyl", "saddles_on_the_way": 1, "H_moves_Å": [1.59], "film's_change": {"furthest_move": "O by 0.30 Å"}, "saddle": {"its_unstable_mode_moves_most": "H", "hydrogen": [{"nearest_O_Å": 1.422, "next_O_Å": 2.43, "between_those_O_Å": 3.12, "nearest_O's_metals": "Ga at 2.01 Å (6 O), Zn at 2.14 Å (5 O), In at 2.21 Å (5 O)", "its_metals": "Ga at 1.83 Å (3 O)", "Bader_charge_e": 0.03}], "atoms_within_3.5_Å_of_the_moving_H_xyz": "H 0.00 0.00 0.00; O 0.40 -0.53 1.26; Ga -0.38 1.62 -0.76; Ga -0.05 -0.66 -2.11; O 1.82 -0.52 -1.51; Zn 2.35 -0.45 0.41; O -0.79 2.13 0.97; Ga -0.83 0.71 2.25; O -1.94 -0.84 -1.75; O -2.34 -0.50 1.66; O 2.42 1.40 1.04; In 0.59 -2.68 1.69; O -1.09 -3.01 0.48; O 0.94 2.65 -1.64; Ga -2.39 -2.17 -0.52; O -1.90 2.05 -1.73; O 2.25 -2.57 0.24; O 0.41 -2.50 -2.34", "imaginary_wavenumber_cm⁻¹": 1255}, "end": {"hydrogen_is": "a hydroxyl", "hydrogen": [{"nearest_O_Å": 0.977, "next_O_Å": 2.62, "between_those_O_Å": 2.76, "nearest_O's_metals": "Ga at 2.09 Å (6 O), In at 2.24 Å (6 O), Zn at 2.29 Å (5 O)", "Bader_charge_e": 0.53}], "trapped_electrons": {"of_the_highest_filled_level": "Ga with 3 O has 21% (and gains 0.67 e), Ga with 4 O has 14% (and gains 0.47 e)", "closest_of_those_metals": "Ga–Ga at 2.50 Å, against 3.02 in the perfect film"}}, "end_over_the_start_eV": {"r²SCAN": 0.08, "HSE06": 0.04, "DD-PBE0": 0.08, "HISS": 0.19, "HSE06, relaxed": 0.04}, "barrier_eV": {"r²SCAN": 0.9, "HSE06": 0.96, "DD-PBE0": 1.02, "HISS": 1.18, "HSE06, relaxed": 0.96}, "barrier's_range_across_methods": {"eV": 0.28, "percent_of_their_mean": 28}, "zero-point_change_eV": -0.1, "rates": {"100 °C": {"prefactor_THz": 440.0, "log10_of_the_rate_per_second": {"r²SCAN": 2.5, "HSE06": 1.7, "DD-PBE0": 0.8, "HISS": -1.3, "HSE06, relaxed": 1.7}, "range_in_decades": 3.8, "H's_rate_over_D's": 4.8}, "250 °C": {"prefactor_THz": 110.0, "log10_of_the_rate_per_second": {"r²SCAN": 5.4, "HSE06": 4.8, "DD-PBE0": 4.2, "HISS": 2.7, "HSE06, relaxed": 4.8}, "range_in_decades": 2.7, "H's_rate_over_D's": 2.5}, "400 °C": {"prefactor_THz": 66.0, "log10_of_the_rate_per_second": {"r²SCAN": 7.1, "HSE06": 6.6, "DD-PBE0": 6.2, "HISS": 5.0, "HSE06, relaxed": 6.6}, "range_in_decades": 2.1, "H's_rate_over_D's": 2.0}}}, {"hop": "H moves among the metals", "saddles_on_the_way": 1, "H_moves_Å": [3.16], "film's_change": {"furthest_move": "O by 1.11 Å", "move_over_0.5_Å": "3 O and 1 Ga", "bonds_broken": "1 Ga–O", "bonds_made": "1 Ga–O"}, "saddle": {"its_unstable_mode_moves_most": "H", "hydrogen": [{"nearest_O_Å": 2.207, "its_metals": "Ga at 1.65 Å (4 O), Ga at 1.86 Å (4 O)", "Bader_charge_e": -0.48}], "atoms_within_3.5_Å_of_the_moving_H_xyz": "H 0.00 0.00 0.00; Ga 0.63 -1.53 0.05; Ga 0.42 0.82 1.61; O -1.28 1.44 1.08; O -1.07 -1.65 1.11; O 1.57 -0.83 -1.50; Ga -2.29 -0.19 0.62; O 1.89 -0.78 1.31; O 0.24 1.82 -1.66; Ga -1.34 2.24 -0.66; O 1.73 1.90 0.88; O -2.47 0.78 -1.00; Ga 0.67 0.34 -2.69; In 3.03 0.34 -0.17; O -0.84 -0.71 -3.26; Ga 1.44 3.11 -0.70", "imaginary_wavenumber_cm⁻¹": 158}, "end": {"hydrogen_is": "H on metal", "hydrogen": [{"nearest_O_Å": 2.343, "its_metals": "Ga at 1.60 Å (4 O)", "Bader_charge_e": -0.46}]}, "end_over_the_start_eV": {"r²SCAN": 0.13, "HSE06": 0.18, "DD-PBE0": 0.21, "HISS": 0.3, "HSE06, relaxed": 0.17}, "barrier_eV": {"r²SCAN": 0.99, "HSE06": 1.06, "DD-PBE0": 1.13, "HISS": 1.34, "HSE06, relaxed": 1.06}, "barrier's_range_across_methods": {"eV": 0.35, "percent_of_their_mean": 32}, "zero-point_change_eV": -0.08, "rates": {"100 °C": {"prefactor_THz": 71.0, "log10_of_the_rate_per_second": {"r²SCAN": 0.5, "HSE06": -0.5, "DD-PBE0": -1.5, "HISS": -4.3, "HSE06, relaxed": -0.5}, "range_in_decades": 4.8, "H's_rate_over_D's": 1.1}, "250 °C": {"prefactor_THz": 49.0, "log10_of_the_rate_per_second": {"r²SCAN": 4.1, "HSE06": 3.4, "DD-PBE0": 2.8, "HISS": 0.7, "HSE06, relaxed": 3.5}, "range_in_decades": 3.4, "H's_rate_over_D's": 1.1}, "400 °C": {"prefactor_THz": 41.0, "log10_of_the_rate_per_second": {"r²SCAN": 6.2, "HSE06": 5.6, "DD-PBE0": 5.1, "HISS": 3.5, "HSE06, relaxed": 5.7}, "range_in_decades": 2.6, "H's_rate_over_D's": 1.1}}}]}], "note_on_the_runs": "A run of rough relaxations has up to four, with the time of all and the steps of the longest.", "run_times": ["rough r²SCAN relaxations of a search, in our DFT code, 15 runs (175 atoms): 177 to 2,877 s each on 4 vCPUs (AMD EPYC, Intel Xeon).", "rough r²SCAN bands, with their saddles and descents, in our DFT code, 42 runs (175 atoms): 417 to 8,315 s each on 4 vCPUs (AMD EPYC, Intel Xeon).", "r²SCAN saddle search and single point, in our DFT code, 5 runs (175 atoms): 204 to 344 s each on 8 vCPUs (AMD EPYC).", "single points in HSE06, DD-PBE0, HISS, with the search for lower states, in our DFT code, 10 runs (175 atoms): 43 to 66 s each on one H100.", "HSE06 saddle search and single point, in our DFT code, 5 runs (175 atoms): 31 to 39 s each on one H100.", "r²SCAN relaxation and single point, in our DFT code, 5 runs (175 atoms): 155 to 202 s each on 8 vCPUs (AMD EPYC).", "HSE06 relaxation and single point, in our DFT code, 5 runs (175 atoms): 24 to 33 s each on one H100.", "the whole cell's rough r²SCAN force constants, by finite differences, in our DFT code, 8 runs (175 atoms): 203 to 234 s each on one H100.", "single points in r²SCAN, HSE06, DD-PBE0, HISS, with the search for lower states, in our DFT code, 2 runs (175 atoms): 52 to 65 s each on one H100."]}